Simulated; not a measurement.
{"formula": "HoO(NO3)", "space_group": "Pcca", "property": "refractive index and optical absorption", "method": {"name": "r²SCAN+rVV10 by independent particles, moved to HSE06's gap, without excitons, local fields, phonons or spin–orbit coupling", "program": "our DFT code", "known_error": "We have no test with 4f electrons held in the core, and in our tests on 54 other crystals with direct gaps over 1.2 eV, it missed the refractive index measured below the gap by 3% on average."}, "notes": ["Local fields would lower the index and the absorption most for light polarised perpendicular to its layers. In our tests on four layered semiconductors, that index less the one within the layers was 0.2 to 0.6 too high, so a large birefringence may be half the real one, and a small one many times too small or of the wrong sign. The 4f electrons of Ho are held in the core, so every transition from or to them is missing, and the real crystal can absorb light below these onsets.", "The nitrate ion also absorbs light near 4.1 eV, by an excitation within the ion, which a band gap leaves out (in water at 303 nm: Holliman et al., 2017, Sci. Rep. 7, 11105).", "Coordinates of k are in the reciprocal axes of the conventional cell.", "The remaining notes are on the crystal's structure and ground state.", "Ho is calculated as trivalent, with its 4f electrons held in the core, so their moment and levels are left out. Its PAW file is pslibrary's, regenerated with an added f projector that was set by agreement with VASP.", "The gap in r²SCAN+rVV10 is usually too narrow, but the 4f levels that are left out, above all Pr's and Tb's, can really lie inside a wide gap, and make the real one narrower still."], "caution": "The crystal's structure or ground state is in some doubt; see the notes after the results.", "values": {"refractive_index_at_long_wavelengths": 1.85, "electronic_permittivity": 3.42, "refractive_index_at_589_nm": 1.88, "refractive_index_at_589_nm_by_polarisation": {"along a": 1.82, "along b": 1.99, "along c": 1.83}, "birefringence_at_long_wavelengths": 0.146, "birefringence_at_589_nm": 0.161, "abbe_number": 38, "onset_of_direct_absorption_at_1_per_μm_eV": 4.54, "onset_above_band_gap_eV": 0.05, "onset_of_direct_absorption_at_10_per_μm_eV": 4.94, "direct_absorption_at_589_nm_per_μm": 0, "efficiency_of_an_ideal_solar_cell_0.5_μm_thick_by_direct_absorption_percent": 0.0}, "structure": {"cell": {"a": 5.399, "b": 9.18, "c": 5.402}, "sites": [["Ho", "4c", 0, 0.1222, 0.25], ["N", "4c", 0, 0.6449, 0.25], ["O", "4c", 0, 0.5151, 0.25], ["O", "4d", 0.25, 0, 0.0099], ["O", "8f", 0.1418, 0.2807, 0.8936]], "relaxed_in": "r²SCAN+rVV10", "starting_structure": "a guess, made by putting other elements into another crystal's structure, and relaxing or resizing it with learned potentials"}, "ground_state": {"method": "r²SCAN+rVV10", "program": "our DFT code", "energy_above_hull_meV_per_atom": 0, "magnetic_order_without_4f_moments": "none"}, "notes_on_the_results": {"notes": ["Every transition is moved up by 1.24 eV, which makes the least direct gap 4.54 eV, as in HSE06. The band gap in HSE06 is 4.49 eV, and without phonons nothing is absorbed between the two.", "The transition across r²SCAN+rVV10's least direct gap, at a point near k = (0.34, 0.04, 0), is weak: its Kane energy 2|p|²/m is 0.03 eV, as a mean over polarisations (0.00 along a, 0.09 along b and 0.00 along c). That is summed over the 2 transitions within about 0.03 eV of the lowest. The first transition at that point whose mean Kane energy is 1 eV or more lies 2.03 eV higher.", "The polarisations' onsets lie close together: their spread, from where one reaches 1 per μm to where all do, is 0.02 eV.", "Up to 12 eV, the mean ε₂, smoothed by 0.1 eV, has peaks of 0.89 at 5.0 eV, 4.1 at 6.7 eV, 3.5 at 9.8 eV and 4.3 at 10.7 eV.", "The onsets share the error of HSE06's gap. In our tests on crystals other than halides to which it gave 4 to 6 eV, HSE06 missed 14 measured band gaps by 0.4 eV on average, nearly always too narrow, and 28 edges of absorption by as much, either way.", "The remaining notes are on the crystal's structure and ground state.", "The crystal's relaxation moved far from the starting structure."]}, "run_times": {"this_property": ["Our DFT code, HSE06 single point with band energies (24 atoms, 18 k-points, bands at 9 k-points): 1.8 min on 16 vCPUs (Intel Xeon).", "Our DFT code, r²SCAN+rVV10 single point with independent-particle optics (24 atoms, 72 k-points, 36-point k-mesh for the optics, 163 bands, k·p interpolation between the k-points): 1.9 min on 4 vCPUs (Intel Xeon).", "Our DFT code, r²SCAN+rVV10 single point with independent-particle optics (24 atoms, 72 k-points, 1 k-point for the optics, 56 empty bands): 54 s on 4 vCPUs (Intel Xeon).", "Together these used 41 vCPU-minutes."]}}